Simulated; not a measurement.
{"formula": "K2CaMnCl6", "space_group": "R-3", "property": "refractive index and optical absorption", "method": {"name": "r²SCAN+U+rVV10 by independent particles, moved to HSE06's gap, without excitons, local fields, phonons or spin–orbit coupling", "program": "dft", "known_error": "We have no test on magnets, and in our tests on 54 other crystals with direct gaps over 1.2 eV, it missed the refractive index measured below the gap by 3% on average."}, "notes": ["In a magnet one shift for all transitions is crude, and those within an ion's own shell, which colour many such crystals, are missing.", "The onsets share the error of HSE06's gap. We have no test on such salts of divalent manganese, and in our tests on ten ionic halides without moments, to which it gave 4 to 6 eV, HSE06 was 1.1 to 2.6 eV narrower than the measured band gap.", "The remaining notes are on the crystal's structure and ground state.", "In our tests on five chlorides and bromides, the gap in r²SCAN with a U was up to 1.5 eV too narrow.", "r²SCAN+U+rVV10 can choose the wrong magnetic order, or give one to a crystal that really has none."], "structure": {"cell": {"a": 7.293, "c": 17.299}, "sites": [["K", "6c", 0, 0, 0.2584], ["Ca", "3a", 0, 0, 0], ["Mn", "3b", 0, 0, 0.5], ["Cl", "18f", 0.0141, 0.4321, 0.2489]], "relaxed_in": "r²SCAN+U+rVV10 (U = 1.7 eV on Mn)", "starting_structure": "a calculated one from the Alexandria database"}, "values": {"refractive_index_at_long_wavelengths": 1.67, "electronic_permittivity": 2.79, "refractive_index_at_589_nm": 1.69, "refractive_index_at_589_nm_by_polarisation": {"across c": 1.7, "along c": 1.68}, "birefringence_at_long_wavelengths": 0.011, "birefringence_at_589_nm": 0.012, "abbe_number": 45, "onset_of_direct_absorption_at_1_per_μm_eV": 5.87, "onset_above_band_gap_eV": 0.07, "onset_of_direct_absorption_at_10_per_μm_eV": 6.79, "direct_absorption_at_589_nm_per_μm": 0, "efficiency_of_an_ideal_solar_cell_0.5_μm_thick_by_direct_absorption_percent": 0.0}, "ground_state": {"method": "r²SCAN+U+rVV10", "program": "dft", "energy_above_hull_meV_per_atom": 23, "magnetic_order": "antiferromagnetic"}, "notes_on_the_results": {"notes": ["Every transition is moved up by 0.88 eV, which makes the least direct gap 5.80 eV, as in HSE06. That is also its band gap.", "The transition across r²SCAN+U+rVV10's least direct gap is forbidden or nearly so: its Kane energy 2|p|²/m is under 0.01 eV. The first transition at that point whose mean Kane energy is 1 eV or more lies 1.04 eV higher.", "Up to 13 eV, the mean ε₂, smoothed by 0.1 eV, has peaks of 2.3 at 7.4 eV, 3.7 at 8.5 eV, 3.6 at 9.0 eV and 3.7 at 10.0 eV.", "The remaining notes are on the crystal's structure and ground state.", "The spins lie 7.1 Å or more apart and hardly couple, so they would be paramagnetic at all but the lowest temperatures."]}, "run_times": {"this_property": ["HSE06 single point with band energies (20 atoms, 16 k-points, bands at 3 k-points, spin-polarised): 41 s on 16 vCPUs (AMD EPYC).", "r²SCAN+U+rVV10 single point with independent-particle optics (20 atoms, 81 k-points, 201 bands, k·p interpolation between the k-points, spin-polarised): 42 s on 16 vCPUs (AMD EPYC).", "r²SCAN+U+rVV10 single point with independent-particle optics (20 atoms, 81 k-points, 1 k-point for the optics, 74 empty bands, spin-polarised): 59 s on 16 vCPUs (Intel Xeon).", "Together these used 38 vCPU-minutes."]}}